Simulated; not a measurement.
{"formula": "BaCoO3", "space_group": "P6_3/mmc", "property": "a calculation that gave no result", "of": {"calculation": "spin-polarised G₀W₀", "settings": {"start": "r²SCAN"}}, "method": {"name": "spin-polarised G₀W₀, for the crystal as relaxed in r²SCAN+U (U = 2.3 eV on Co)", "program": "VASP 6.6.1"}, "notes": ["The remaining notes are on the crystal's structure and ground state.", "In our tests on oxides, the gap in r²SCAN with a U missed measured ones by 0.5 eV on average, and was about as often too wide as too narrow.", "r²SCAN+U can choose the wrong magnetic order, or give one to a crystal that really has none."], "caution": "The crystal's structure or ground state is in some doubt; see the notes after the results.", "structure": {"cell": {"a": 5.668, "c": 4.76}, "sites": [["Ba", "2c", "1/3", "2/3", 0.25], ["Co", "2a", 0, 0, 0], ["O", "6h", 0.8523, 0.7046, 0.25]], "relaxed_in": "r²SCAN+U (U = 2.3 eV on Co)", "starting_structure": "a calculated one from the Materials Project"}, "ground_state": {"method": "r²SCAN+U", "program": "our DFT code", "energy_above_hull_meV_per_atom": 0, "magnetic_order": "ferromagnetic", "kind_of_order_is_decided_in_this_method": false}, "notes_on_the_results": {"notes": ["In VASP the d electrons didn't stay in the orbitals that they fill in the ground state.", "The remaining notes are on the crystal's structure and ground state.", "The magnetic order is undecided, since the lowest states are too close to rank with confidence.", "The gap depends on the order: in r²SCAN+U and on the same k-points, another state, with opposed spins and no net moment, has a gap that is 0.05 eV wider."]}, "run_times": {"this_calculation": ["VASP, G₀W₀@r²SCAN quasiparticle energies with ground states in r²SCAN+U and r²SCAN, 2 runs (10 atoms, 352 bands, 100 eV screening cutoff, spin-polarised): 7.5 min (12 k-points) and 8.7 min (2×2×2 k-mesh) on 16 vCPUs (Intel Xeon)."]}}